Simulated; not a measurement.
{"formula": "Ba2ZrTe2S2", "space_group": "I4/mmm", "property": "lattice thermal conductivity", "of": {"temperature_K": 600}, "method": {"name": "the phonons' Boltzmann equation with three-phonon, four-phonon and isotope scattering, and wave-like tunnelling between branches, on forces from r²SCAN+rVV10", "program": "The DFT code, phono3py 4.13 and FourPhonon 1.3, with our own scripts for the force constants", "known_error": "In our test of r²SCAN near 300 K on 7 crystals with such strongly damped phonons, it was typically a factor of 1.4 from the measured value, and mostly too low."}, "notes": ["The crystal is taken as perfectly ordered, and any mixing of its elements on one kind of site, as in a solid solution, would usually lower the conductivity, and greatly if their masses differ widely.", "The conductivity is a mean over directions, for the perfect lattice as it is at 0 K, whether or not that survives to this temperature.", "The force constants were fitted to the forces in 98 randomly displaced supercells, without the long-range forces of Born charges, for which the crystal's gap in r²SCAN+rVV10 is too narrow.", "The strongest bonds set the cubic forces' share, which says little of a loosely held atom.", "The carriers' medians are weighted by the heat that each mode carries, and that of the free path needn't be the product of the other two. These medians follow whichever modes still carry the heat, so more scattering can raise them.", "The carriers' speed along a direction is only its part that way, and the figures that name no direction are of the mean.", "Branches are counted from the lowest at each wavevector.", "The phonons' mesh has 1,690 wavevectors, and a listed mode's share of the heat is that of all its equivalent wavevectors together. The modes nearest Γ also stand for the longer waves that the mesh misses, so their shares, and those of the lowest frequencies, depend on the mesh. The four-phonon rates are sampled at random, so the lifetime and share of a mode that is scattered mostly that way can be far off.", "Tunnelling between branches is in the conductivity, and is left out of the shares of the heat and of the medians.", "Wavevectors q are in the reciprocal axes of the conventional cell.", "The values leave out spin–orbit coupling.", "The remaining notes are on the crystal's structure and ground state.", "With spin–orbit coupling a gap in r²SCAN+rVV10 is usually too narrow, so it needn't be nearer the real one than the gap without."], "caution": "Some of these results are doubtful; see the notes after them.", "structure": {"cell": {"a": 5.026, "c": 17.404}, "sites": [["Ba", "4e", 0, 0, 0.3692], ["Zr", "2a", 0, 0, 0], ["Te", "4e", 0, 0, 0.1684], ["S", "4c", 0, 0.5, 0]], "relaxed_in": "r²SCAN+rVV10", "starting_structure": "a guess, made by putting other elements into another crystal's structure, and relaxing or resizing it with learned potentials"}, "values": {"conductivity_W_per_m_K": 1.5, "conductivity_by_axis_W_per_m_K": {"a": 1.8, "b": 1.8, "c": 0.77}, "isotopically_pure_conductivity_W_per_m_K": 1.5, "conductivity_in_100_nm_grains_W_per_m_K": 1.3, "conductivity_by_axis_within_one_100_nm_grain_W_per_m_K": {"a": 1.6, "b": 1.6, "c": 0.54}, "frequency_below_which_heat_is_carried_in_100_nm_grains_cm-1": {"50%": 61, "90%": 191}, "percent_of_heat_by_the_lowest_three_branches_in_100_nm_grains": 47, "lattice_thermal_diffusivity_mm2_per_s": 1.1, "isochoric_heat_capacity_MJ_per_m3_K": 1.3, "heat_carriers": {"median_free_path_nm": 5.0, "median_speed_km_per_s": 2.2, "median_lifetime_ps": 3.2, "percent_of_heat_capacity_that_carries_half_the_heat": 4.3}, "heat_carriers_along_the_best_direction": {"median_speed_km_per_s": 2.0, "median_lifetime_ps": 2.4, "percent_of_heat_capacity_that_carries_half_the_heat": 2.5}, "heat_carriers_along_the_worst_direction": {"median_speed_km_per_s": 1.7, "median_lifetime_ps": 7.9, "percent_of_heat_capacity_that_carries_half_the_heat": 0.17}, "frequency_below_which_heat_is_carried_cm-1": {"50%": 54, "90%": 185}, "percent_of_heat_by_frequency_cm-1": {"0 to 25": 22, "25 to 50": 25, "50 to 75": 16, "75 to 100": 6, "100 to 125": 5, "125 to 150": 6, "150 to 175": 8, "175 to 200": 6, "200 to 225": 3, "over 225": 3}, "percent_of_heat_by_branch": {"1": 21, "2": 20, "3": 14, "4": 5, "5": 3, "6": 2, "7 to 21": 36}, "modes_that_carry_the_most_heat": [{"branch": 1, "at": "q = (0, 0, 1/5)", "equivalent_wavevectors": 2, "frequency_cm-1": 7, "speed_km_per_s": 1.7, "lifetime_ps": 330, "percent_of_heat": 2.4}, {"branch": 2, "at": "q = (0, 0, 1/5)", "equivalent_wavevectors": 2, "frequency_cm-1": 7, "speed_km_per_s": 1.7, "lifetime_ps": 330, "percent_of_heat": 2.4}, {"branch": 1, "at": "q = (1/13, 0, 0)", "equivalent_wavevectors": 4, "frequency_cm-1": 9, "speed_km_per_s": 1.8, "lifetime_ps": 98, "percent_of_heat": 2.3}, {"branch": 3, "at": "q = (1/13, 0, 1/5)", "equivalent_wavevectors": 8, "frequency_cm-1": 25, "speed_km_per_s": 3.6, "lifetime_ps": 14, "percent_of_heat": 2.1}, {"branch": 3, "at": "q = (1/13, 0, 0)", "equivalent_wavevectors": 4, "frequency_cm-1": 23, "speed_km_per_s": 3.9, "lifetime_ps": 12, "percent_of_heat": 1.4}, {"branch": 3, "at": "q = (1/13, 1/13, 1/5)", "equivalent_wavevectors": 8, "frequency_cm-1": 33, "speed_km_per_s": 3.6, "lifetime_ps": 8.1, "percent_of_heat": 1.1}, {"branch": 1, "at": "q = (1/13, 0, 1/5)", "equivalent_wavevectors": 8, "frequency_cm-1": 15, "speed_km_per_s": 2.4, "lifetime_ps": 16, "percent_of_heat": 1.1}, {"branch": 2, "at": "q = (1/13, 0, 1/5)", "equivalent_wavevectors": 8, "frequency_cm-1": 16, "speed_km_per_s": 2.7, "lifetime_ps": 11, "percent_of_heat": 0.9}], "heat_capacity_weighted_anharmonic_linewidth_percent_of_frequency": 7.1, "cubic_forces_at_classical_thermal_displacements_percent_of_harmonic": 25, "four_phonon_percent_of_heat_carrying_phonons_scattering": 21, "tunnelling_percent_of_conductivity": 16}, "ground_state": {"method": "r²SCAN+rVV10", "program": "dft", "energy_above_hull_meV_per_atom": 0, "magnetic_order": "none"}, "notes_on_the_results": {"notes": ["The conductivity would be 28% higher without four-phonon scattering, and unchanged in the relaxation-time approximation.", "Our own correction for the longest sound waves, which phono3py's mesh samples poorly, gives 6% of the conductivity.", "The grains' walls are taken to scatter every phonon. The conductivity in grains includes 0.23 W/(m K) of tunnelling, which was calculated again with the walls' scattering added to the modes' widths. The values by axis within one grain include tunnelling.", "Tunnelling isn't calculated again for the mean values without four-phonon scattering and with one isotope of each element, but is held at 0.23 W/(m K).", "By the fitted force constants, the lowest optical mode at Γ is 52 cm⁻¹, moving the atoms mostly perpendicular to c, with 58% of its kinetic energy on Ba and 42% on Te; and the lowest mode of the waves that double the cell, at the zone-boundary point q = (0, 0, 1), is 22 cm⁻¹, moving the atoms mostly perpendicular to c, with 42% of its kinetic energy on Ba, 31% on Te, 17% on Zr and 11% on S. Under 40 cm⁻¹ the fit can be off by tens of cm⁻¹, and can hide a weak instability. A mode can be low because its atoms are heavy, so these shares needn't show which atom is held most loosely.", "At 600 K its phonons are strongly damped. Heat then also shifts their frequencies, which is left out, and can change the value by a third or more.", "A separate calculation of its harmonic spectrum, by frozen waves, found no imaginary mode at its own wavevectors.", "The remaining notes are on the crystal's structure and ground state.", "In r²SCAN+rVV10, a gap as narrow as this crystal's is often half the real one, or less."]}, "run_times": {"this_property": ["Drawing of randomly displaced supercells: 1 s on 4 vCPUs (AMD EPYC).", "r²SCAN+rVV10 single point, 102 runs: from 11 s (21 atoms, 36 k-points) to 78 s (35 atoms, 30 k-points) on 16 vCPUs, summing to 34 min.", "phono3py and FourPhonon, phonon Boltzmann transport with three-phonon scattering and randomly sampled four-phonon processes, after a fit of force constants to given forces (7 atoms, 1,690 three-phonon q-points): 3.9 min on 16 vCPUs (Intel Xeon).", "Together these used 10 vCPU-hours."]}}